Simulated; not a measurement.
{"formula": "SrMg2InGe", "space_group": "I4mm", "property": "surface energy and work function", "of": {"face": "(1 0 3)", "terminations": ["Mg, with Ge at 0.34 Å beneath it as cut", "Mg, with In at 0.16 Å beneath it as cut"]}, "method": {"name": "r²SCAN on a slab", "program": "dft", "known_error": "In our r²SCAN tests, work functions were 0.2 eV too low on average and up to 0.7 (37 faces of 16 crystals), and five elements' mean surface energies within 21% of measurement; compounds' are untested."}, "notes": ["The surface stress is rough: in our test on one face of a metal, it went from 0.8 to 1.9 N/m with the mesh and the thickness.", "The cut breaks 14.3 Sr–Mg (3.68 to 3.94 Å), 4.8 Mg–Mg (3.23 Å), 4.8 Sr–Ge (3.49 Å), 4.8 Sr–In (3.52 Å), 2.4 In–Ge (2.71 Å), 2.4 Mg–Ge (2.78 Å) and 2.4 Mg–In (2.92 Å) bonds per nm², for the two new faces together.", "The slab's two sides differ, so its energy and stress are their means, and any pair of numbers is in the order of the terminations.", "The slab is bare and stoichiometric. A learned potential (PET-OMat) chose its cut and starting positions, from which r²SCAN relaxed it, with its middle held. A reconstruction may have been missed, and no other thickness was tried."], "values": {"mean_surface_energy_J_per_m2": 0.72, "work_function_eV": [3.58, 3.63], "mean_tensile_surface_stress_averaged_over_directions_N_per_m": 0.9, "outer_atoms_move_out_from_slab_middle_A": [{"Mg": -0.22}, {"Mg": -0.2}]}, "structure": {"cell": {"a": 4.573, "c": 12.198}, "sites": [["Sr", "2a", 0, 0, 0], ["Mg", "4b", 0, 0.5, 0.2366], ["In", "2a", 0, 0, 0.3854], ["Ge", "2a", 0, 0, 0.6074]], "relaxed_in": "r²SCAN", "starting_structure": "a calculated one from the Open Quantum Materials Database", "slab": {"atoms": 25, "thickness_A": 15.2, "surface_cell": {"a": 4.57, "b": 9.46, "gamma": 104.0}}}, "ground_state": {"method": "r²SCAN", "program": "dft", "energy_above_hull_meV_per_atom": 14, "magnetic_order": "none"}, "run_times": {"this_property": ["The learned potential PET-OMat, first guess at the structure, which DFT may not use (5 atoms): 9 s on 4 vCPUs (AMD EPYC).", "The learned potential PET-OMat, screening and relaxations of candidate slabs, 3 runs (at most 112 atoms): from 37 s (1 face) to 2.8 min (12 faces) on 16 vCPUs, summing to 4.1 min.", "r²SCAN relaxation in a fixed cell, 5 runs (cell with vacuum): from 23 s (15 atoms, 64 k-points, 5 steps) to 2.6 min (40 atoms, 24 k-points, 5 steps) on 16 vCPUs (Intel Xeon), summing to 6.3 min.", "r²SCAN single point, 6 runs: from 54 s (10 atoms, 768 k-points) to 2.2 min (40 atoms, 48 k-points, cell with vacuum) on 16 vCPUs (Intel Xeon), summing to 8.9 min.", "r²SCAN single point, 4 runs: from 69 s to 2.0 min (both of those: 5 atoms, 1,584 k-points) on 4 vCPUs (Intel Xeon), summing to 6.0 min.", "Together these used 5.6 vCPU-hours.", "These runs were for 5 cuts of its faces together."]}}